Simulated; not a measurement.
{"formula": "Nb3SI6Br", "space_group": "P3m1", "property": "effective masses", "method": {"name": "r²SCAN+rVV10 without spin–orbit coupling or phonons, as the bare bands' conductivity masses, averaged over each edge's carriers at 300 K", "program": "The DFT code and BoltzTraP2 26.3.1"}, "notes": ["A carrier's mass is the harmonic mean over directions.", "The distance to the next band is the least at one k-point, among the states within 0.1 eV of the edge.", "Spin–orbit coupling on its heavy atoms can change the masses markedly.", "Spin–orbit coupling splits a degenerate valence top, and can make the holes' density-of-states mass lighter."], "caution": "Some of these results are doubtful; see the notes after them.", "values": {"electron_mass_mₑ": 1.4, "electron_masses_by_direction_mₑ": {"in the ab plane": 2.2, "along c": 0.78}, "electron_density_of_states_mass_mₑ": 1.3, "effective_density_of_conduction_states_at_300_K_per_cm3": 3.6e+19, "conduction_bottom_at": "Γ", "distance_to_the_next_conduction_band_eV": 0.89, "hole_mass_mₑ": 4.7, "hole_masses_by_direction_mₑ": {"in the ab plane": 4.7, "along c": 4.9}, "hole_density_of_states_mass_mₑ": 7.2, "effective_density_of_valence_states_at_300_K_per_cm3": 4.9e+20, "valence_top_at": "Γ", "distance_to_the_next_valence_band_eV": 0.0}, "structure": {"cell": {"a": 7.52, "c": 6.791}, "sites": [["Nb", "3d", 0.1311, 0.8689, 0], ["S", "1a", 0, 0, 0.2489], ["I", "3d", 0.5023, 0.4977, 0.2333], ["I", "3d", 0.8304, 0.1696, 0.7256], ["Br", "1b", "1/3", "2/3", 0.8113]], "relaxed_in": "r²SCAN+rVV10", "starting_structure": "a calculated one, made by putting other elements into a structure from the Materials Project or the Crystallography Open Database and relaxing it with the learned potential PET-OMat"}, "ground_state": {"method": "r²SCAN+rVV10", "program": "dft", "energy_above_hull_meV_per_atom": 18, "magnetic_order": "none"}, "notes_on_the_results": {"notes": ["Two bands meet at the valence top, to within 5 meV.", "The gap of these bands, 0.66 eV, is well under HSE06's with spin–orbit coupling, 1.12, so their edges may be other states than the real ones, or have other shapes.", "The remaining notes are on the crystal's structure and ground state.", "At its size, the gap in r²SCAN+rVV10 is typically 20 to 40% too narrow, by our tests, and can be under half the real one."], "on_the_method": {"known_error": "We have no test on bands as narrow as its holes', whose masses depend strongly on the functional, and whose real carriers often hop as small polarons."}}, "run_times": {"this_property": ["r²SCAN+rVV10 single point with band energies (11 atoms, 80 k-points, bands at 27 k-points): 43 s on 4 vCPUs (Intel Xeon).", "r²SCAN+rVV10 single point with band energies, 4 runs (11 atoms, 80 k-points): from 12 s (bands at 158 k-points) to 54 s (bands at 320 k-points) on 16 vCPUs, summing to 2.2 min.", "BoltzTraP2, band interpolation and Boltzmann transport (11 atoms, 5 bands, 305 irreducible k-points): 6 s on 4 vCPUs (AMD EPYC).", "Together these used 39 vCPU-minutes."]}}